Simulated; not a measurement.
{"formula": "SrLaAgIn", "space_group": "F-43m", "property": "orbital make-up of the electronic states", "method": {"name": "r²SCAN, with Löwdin's projections of the states", "program": "our DFT code", "known_error": "In our tests on 61 crystals, our DFT code and VASP agreed within 0.05 eV on a centre and 1 point on a share nine times in ten, but another choice of orbitals often changes a share by 10 to 60% of itself, and typically moves a centre by 0.1 eV, or by 0.3 for an early metal's d and 0.7 for a metal's p."}, "notes": ["Our DFT code projects the states on free atoms' orbitals, made orthogonal by Löwdin's method, and our own script averages over energy, so counts and shares are approximate.", "A shell's centre is the mean energy of the middle 80% of its filled states, over all its element's atoms, and its marks are the means around their 10% and 90% points. Its count includes its share of the bonds, so a formally empty shell has one too.", "Energies are from the Fermi level, and states are counted down to −12 eV, or −17 for La 5d, In 5s and In 5p. A shell may have gaps between its marks, so its centre is a mean and needn't be a level. Weight in a distant band can pull a mark far out, and the centre too.", "Densities of states are of both spins, and are converged to about 5%, except beside narrow peaks and in dips. Those at the Fermi level are averaged over about 0.1 eV, so beside a steep edge they take in its tail.", "The rest of the states lies in shells that aren't named, such as most elements' outer s, or in no orbital, as between the atoms. Most metals' empty p shells aren't projected on, so their neighbours' counts and shares take in part of that weight.", "The empty d shell of Sr is projected on for the shares, and not for the counts.", "The d shells of Sr and La are wide enough to take in part of the neighbours' states, so their weight in the filled states and at the Fermi level can be too high.", "The f shell of La is empty in the free atom, so its count is mixed in from other states, and its weight in the filled states and at the Fermi level depends much on the projection.", "These states are calculated without spin–orbit coupling, which would split In 5p."], "structure": {"cell": {"a": 7.867}, "sites": [["Sr", "4a", 0, 0, 0], ["La", "4b", 0.5, 0.5, 0.5], ["Ag", "4c", 0.25, 0.25, 0.25], ["In", "4d", 0.75, 0.75, 0.75]], "relaxed_in": "r²SCAN", "starting_structure": "a calculated one from the Alexandria database"}, "values": {"filled_shells": {"La 5d": {"electrons_per_atom": 2.3, "centre_eV": -1.55, "lower_mark_eV": -4.7, "upper_mark_eV": -0.2}, "La 4f": {"electrons_per_atom": 0.1, "centre_eV": -0.92, "lower_mark_eV": -4.2, "upper_mark_eV": -0.1}, "Ag 4d": {"electrons_per_atom": 9.8, "centre_eV": -4.61, "lower_mark_eV": -4.7, "upper_mark_eV": -4.4}, "In 5s": {"electrons_per_atom": 1.4, "centre_eV": -5.21, "lower_mark_eV": -5.8, "upper_mark_eV": -3.4}, "In 5p": {"electrons_per_atom": 2.7, "centre_eV": -1.04, "lower_mark_eV": -3.0, "upper_mark_eV": -0.2}}, "states_at_the_fermi_level_per_eV_per_atom": 0.82, "mean_states_per_eV_per_atom_in_ranges_from_the_fermi_level": {"−1.5 to 0 eV": 0.76, "−0.3 to 0 eV": 0.77, "0 to 0.3 eV": 0.52, "0 to 1.5 eV": 0.69}, "shares_at_the_fermi_level_percent": {"In 5p": 43, "La 5d": 27, "Sr 4d": 14, "La 4f": 4, "Ag 4d": 2, "In 5s": 1, "the rest": 9}, "states_at_the_fermi_level_per_eV_per_atom_of_its_element": {"Sr 4d": 0.46, "La 5d": 0.88, "La 4f": 0.15, "Ag 4d": 0.074, "In 5s": 0.026, "In 5p": 1.41}}, "ground_state": {"method": "r²SCAN", "program": "our DFT code", "energy_above_hull_meV_per_atom": 54, "magnetic_order": "none"}, "notes_on_the_results": {"notes": ["Within 1.5 eV of the Fermi level the density of states, per eV and atom and averaged over about 0.1 eV, is highest (1.96) at the upper end of that range. Within 1.5 eV of the Fermi level it is lowest (0.24) at +0.40 eV."]}, "run_times": {"this_property": ["Our DFT code, r²SCAN single point with density of states, 2 runs (4 atoms, 8×8×8 k-mesh, 15×15×15 k-mesh for the density of states): 19 to 25 s each on 4 vCPUs (AMD EPYC).", "Of these, the runs added for the analysis of the shells (methods run: r²SCAN) used 76 vCPU-seconds.", "Of these, the runs added for the analysis of the Fermi level (methods run: r²SCAN) used 1.7 vCPU-minutes.", "A calculation may also rest on runs that weren't added for it."]}}